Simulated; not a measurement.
{"formula": "SrAg2InF8", "space_group": "P-1", "property": "magnetic ground state among collinear orders", "method": {"name": "r²SCAN", "program": "dft", "known_error": "On insulators without a U in our tests, it told rightly whether a magnet has a net moment or is an antiferromagnet in 124 of 135, missed measured ordered moments by 0.4 μB on average, and gave an order to 9 of 22 that really have none. Its competing phases and elements may have used one too. Put on one zero, their energies agreed within 0.13 meV per atom in nine of ten, but about one magnetic run in fifty ended in another state."}, "notes": ["The moments are spins alone, and a site's is that within a sphere whose radius is about 0.4 of its atom's shortest bond.", "A label such as F3 counts that element's sites, in the structure's order."], "caution": "Some of these results are doubtful; see the notes after them.", "values": {"magnetic_order": "ferromagnetic", "kind_of_order_is_decided_in_this_method": false, "net_moment_μB_per_formula_unit": 1.0, "magnetisation_T": 0.068, "site_moments_μB": {"Ag": 0.33, "F3": 0.05, "F4": 0.09}, "list_of_orders": [{"order": "parallel spins", "energy_meV_per_magnetic_atom": 0}, {"order": "spins opposed in none of the Ag–Ag pairs at 3.69 Å, none at 4.14 Å and 2/3 at 5.49 Å", "energy_meV_per_magnetic_atom": 0.1}, {"order": "spins opposed in none of the Ag–Ag pairs at 3.69 Å, all at 4.14 Å and all at 5.49 Å", "energy_meV_per_magnetic_atom": 0.1}, {"order": "spins opposed in none of the Ag–Ag pairs at 3.69 Å, all at 4.14 Å and 1/3 at 5.49 Å", "energy_meV_per_magnetic_atom": 0.2}, {"order": "spins opposed in all of the Ag–Ag pairs at 3.69 Å, all at 4.14 Å and 2/3 at 5.49 Å", "energy_meV_per_magnetic_atom": 0.9}]}, "structure": {"cell": {"a": 4.141, "b": 5.489, "c": 7.517, "alpha": 92.87, "beta": 89.76, "gamma": 93.33}, "sites": [["Ag", "2i", 0.488, 0.4968, 0.745], ["Sr", "1a", 0, 0, 0], ["In", "1b", 0, 0, 0.5], ["F", "2i", 0.05, 0.768, 0.2709], ["F", "2i", 0.0448, 0.7641, 0.7097], ["F", "2i", 0.4474, 0.2256, 0.5114], ["F", "2i", 0.5019, 0.2602, 0.0127]], "relaxed_in": "r²SCAN", "starting_structure": "a calculated one from the Alexandria database"}, "ground_state": {"method": "r²SCAN", "program": "dft", "energy_above_hull_meV_per_atom": 52}, "notes_on_the_results": {"notes": ["By their coarse meshes of k-points, the list's energies can be several meV off.", "The lowest orders that were compared lie within 1 meV per magnetic atom of each other, so in this method the crystal would order only below about 10 K, if at all, unless other pairs of spins couple more strongly.", "The magnetic order is undecided, since the lowest states are too close to rank with confidence. One of them has opposed spins and no net moment, and the values are for another.", "This is the lowest state found from 20 collinear starts. The list's distances and energies, per Ag, are from rougher runs with fewer k-points, on the structure relaxed from parallel spins. With the full k-points, and relaxed only where that promised a gain, the best other state lies 0.1 meV per Ag higher. The list leaves out further states, from +0.5 up.", "Without a U, the gap in r²SCAN of a compound with moments on an open d shell can be several times too narrow."]}}